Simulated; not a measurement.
{"formula": "MgTiO3", "space_group": "R3c", "property": "point defect", "of": {"defect": "Ti vacancy"}, "method": {"name": "HSE06 supercell at one k-point, with the atoms held where r²SCAN left them after a search in PBEsol, and corrected for its size", "program": "VASP 6.6.1, with our DFT code for the band gap and the permittivities, and pydefect 0.10.1 for the correction", "known_error": "This sort of defect wasn't checked systematically, but donors' levels deeper than 0.1 eV were 0.3 eV from measured ones on average, and anion vacancies' 0.5 eV; it binds localised holes less deeply than our study in r²SCAN, by up to 2 eV in the widest gaps."}, "notes": ["Charges from +4 to −4 were calculated, in a supercell of 80 atoms whose images lie 10.1 Å apart. There, at one mean-value k-point, away from Γ, VASP relaxed 71 defect structures with PBEsol, and then, with r²SCAN, the best at each charge that the defect held. A relaxation stops, often at its first step in the second functional, once it is predicted to gain under 4 meV more in the first or 8 meV in the second, and that gain is counted. One that runs out of steps may have up to 50 meV left. The size correction (after Kumagai and Oba) uses a static permittivity of 17 to 24 by axis.", "At a charge of −2 or above, the vacancy's holes can bond the anions around it in many ways. So further starting structures brought those anions together, or moved one towards the empty site. The most promising new structures, if any, were also relaxed in r²SCAN, and count where it finds them clearly lower. A still lower one isn't ruled out.", "Only the nearest neighbours are listed, so longer bonds may be left out.", "The remaining notes are on the crystal's structure and ground state.", "In a wide-gap oxide of Ti, V, Nb, Ta, Mo or W, the gap in r²SCAN is typically 0 to 15% below the measured edge of absorption, by our tests."], "caution": "Some of these results are doubtful; see the notes after them.", "structure": {"cell": {"a": 5.069, "c": 13.74}, "sites": [["Mg", "6a", 0, 0, 0], ["Ti", "6a", 0, 0, 0.2141], ["O", "18b", 0.0426, 0.3465, 0.2735]], "relaxed_in": "r²SCAN", "starting_structure": "a calculated one from the Materials Cloud three-dimensional crystals database, as copied in the data set Massive Atomic Diversity"}, "values": {"host_band_gap_eV": 5.11, "stable_charges": [4, 3, 2, 1, 0, -4], "further_charges_may_be_stable": true, "transition_levels": [{"charges": "+4/+3", "above_valence_band_eV": 1.13, "below_conduction_band_eV": 3.98}, {"charges": "+3/+2", "above_valence_band_eV": 1.22, "below_conduction_band_eV": 3.89}, {"charges": "+2/+1", "above_valence_band_eV": 1.23, "below_conduction_band_eV": 3.88}, {"charges": "+1/0", "above_valence_band_eV": 1.94, "below_conduction_band_eV": 3.17}, {"charges": "0/-4", "above_valence_band_eV": 2.24, "below_conduction_band_eV": 2.87}]}, "ground_state": {"method": "r²SCAN", "program": "our DFT code", "energy_above_hull_meV_per_atom": 21, "magnetic_order": "none"}, "notes_on_the_results": {"notes": ["VASP then ran HSE06 on ten of the defect's structures and on the perfect cell, with the atoms held. Those are the states that were stable in r²SCAN or might become so, and the hybrid hasn't tested any other charge. The valence-band top is the perfect cell's highest level, moved by r²SCAN's step from its k-point to the true top, and the gap of 5.1 eV is HSE06's by our DFT code.", "A hybrid can put a charge's structures and spins in another order than r²SCAN does, and tends to favour bonds between anions. So any other one that r²SCAN had relaxed was to be repeated too, if by r²SCAN's differences of energy it would come within 0.2 eV of being stable in HSE06, or within 0.8 eV where it has more such bonds than r²SCAN's choice. That added one run, at a charge of +2. For the charge of +2, a state with one more such bond and no unpaired electron lies 0.21 eV below the first one that HSE06 ran, and takes its place. r²SCAN had put it 0.05 eV above its own choice.", "As the Fermi level rises through the gap, the defect's charge goes from +4 to +3, then +2, then +1, then 0, then −4. (+4/+3) lies 1.13 eV above the valence-band top and 3.98 eV below the conduction-band bottom. (+3/+2) lies 1.22 eV above the valence-band top and 3.89 eV below the conduction-band bottom. (+2/+1) lies 1.23 eV above the valence-band top and 3.88 eV below the conduction-band bottom. (+1/0) lies 1.94 eV above the valence-band top and 3.17 eV below the conduction-band bottom. (0/−4) lies 2.24 eV above the valence-band top and 2.87 eV below the conduction-band bottom. It takes more than one electron at once (negative U), and there the charge −1 lies 0.44 eV higher, −2 lies 0.96 eV higher and −3 lies 0.14 eV higher.", "Counting from the valence-band top, the study from r²SCAN's energies, in the same gap, has (+4/+3) at 0.89 eV; (+3/+1) at 1.07 eV; (+1/0) at 1.87 eV; (0/−3) at 2.11 eV; (−3/−4) at 2.18 eV. That study's energy at a charge of −3 isn't plain r²SCAN's, whose self-interaction tends to spread a carrier. The trapped hole's energy is taken from its orbital, as calculated in the same structure without that carrier.", "At a charge of −4, its 6 nearest O (at first 1.85 to 2.14 Å away) move about 0.2 Å outwards. At a charge of 0, one O atom nearby moves 1.8 Å, into the empty site, and then has 2 O at 1.49 Å. At a charge of +1, with one unpaired electron and 77% of the atoms' spin on two O, one O atom nearby moves 1.8 Å, into the empty site, and then has 2 O at 1.33 to 1.38 Å. At a charge of +2, one O atom nearby moves 2.0 Å, into the empty site, and then has 2 O at 1.42 Å, while one other O atom moves 1.2 Å, and 4 atoms have between them formed 3 O–O bonds of 1.42 to 1.48 Å. At a charge of +3, with one unpaired electron and 95% of the atoms' spin on three O, one O atom nearby moves 1.8 Å, into the empty site, and then has 2 O at 1.33 to 1.37 Å, while one other O atom moves 1.0 Å away from the site, and 5 atoms have between them formed 3 O–O bonds of 1.33 to 1.50 Å. At a charge of +4, one O atom nearby moves 1.9 Å, into the empty site, and then has 2 O at 1.42 Å, while 2 other O atoms move 1.0 to 1.3 Å, and 6 atoms have between them formed 4 O–O bonds of 1.41 to 1.50 Å.", "At a charge of −1, HSE06 leaves a force of 1.1 eV/Å, net of any in the perfect cell, on an atom of a localised state that misses being stable by 0.44 eV, so that state might gain up to some tenths of an eV by relaxing. With self-interaction taken out, the study in r²SCAN traps a hole 2.18 eV from the valence-band top, at a charge of −3. Methods can differ by half an eV or more on such a carrier, even on one structure.", "The study in r²SCAN has these doubts, which the hybrid hasn't tested. With the Fermi level at the conduction-band bottom, Mg on Ti's site and a distant vacancy of Mg together may cost less, so there this vacancy may turn into such a pair.", "The charges +3 and +2 are stable by 0.05 eV at most, which is within this method's error, so they may not all be stable. In such a compound of Ti, HSE06's gap may be too wide as well as too narrow, and the levels' depths err with it.", "Separate calculations, on this crystal or similar ones, suggest that, at a charge of −2, −3 or −4, the vacancy may have a lower structure than this search found, in which an atom of another element has left its own site for the empty one. So a level may be off by some tenths of an eV. The values and notes are for the structures that were found, which may persist behind a barrier that wasn't calculated.", "The remaining notes are on the crystal's structure and ground state.", "The crystal lies 21 meV per atom above another structure of this formula, a measured one (COD 9003758) in space group R-3."]}, "run_times": {"this_property": ["Our DFT code, r²SCAN single point (10 atoms, 108 k-points): 6 s on 4 vCPUs (AMD EPYC).", "Our DFT code, HSE06 single point with band energies (10 atoms, 4×4×4 k-mesh, bands at 4 k-points): 18 s on 16 vCPUs (AMD EPYC).", "Our DFT code, r²SCAN single point with band energies (10 atoms, 6×6×6 k-mesh, bands at 4 k-points): 10 s on 4 vCPUs (AMD EPYC).", "Our DFT code, r²SCAN DFPT Γ-point phonons, permittivity and Born charges with their ground state (10 atoms, 108 k-points, further k-points of its own for the field's response): 14 s on 16 vCPUs (AMD EPYC).", "pydefect, finite-size charge corrections, 87 runs: 2 to 5 s each on 4 vCPUs, summing to 3.4 min.", "Its runs, timed or not, include those on the perfect crystal, and the semilocal search for the defect's structures."]}}